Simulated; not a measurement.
{"what": "The least recoil energy that knocks H₂O off a surface, as in sputtering and in the ion step of plasma atomic layer etching", "surface": "amorphous HfO₂ with 6.7 OH per nm², then modified (added HCl: 1 in the cell, or 0.8 per nm²)", "kick": "It's given to the group H₂O, led by its O, along the outward normal. All its atoms get the same velocity, whereas a real collision usually hits one. Of a recoil of the O alone, only 89% would be the motion of the group as a whole, so its threshold could be quite different.", "series": "Other records change the material, its ending, the modifier, its coverage, the kicked atoms or the angle.", "method": "Born–Oppenheimer molecular dynamics in plane-wave PAW DFT, with r²SCAN in VASP, a cutoff of 400 eV and no dipole correction. It has Γ alone, Gaussian smearing of 0.08 eV, whose free energy it follows, and the PAW files Cl, H, Hf_pv and O.", "search": "The kicked atoms are given one common velocity, and the rest start still, at 0 K. Velocity Verlet moves them on VASP's forces, with no thermostat and a time step that keeps each move under about 0.1 Å. As bonds stretch, the electrons are solved again from spin-polarised starts, and a lower state is taken. A trial near the threshold then goes back to about where that state became the lower. The energy that it still gains is added to the outward motion of the kicked atoms and their ligands. A trial ends once the leading atom has turned back, or has come clear, with whatever it carries, by 2.5 Å more than the covalent radii's sum and at least 4 Å, or by 0.8 Å less once it's over the whole slab and pulled by under 0.2 eV/Å. One that does neither in 1.6 ps or 700 steps, or that nears the slab's next image, counts as not leaving. One that is clear counts as leaving if it has energy to spare. That is its kinetic energy along the normal, less the binding that remains and the numerical drift of the total energy, of which a hot molecule, or one with atoms that weren't kicked, is charged only its rise's share. The binding comes from the slab and the fragment calculated apart, each neutral and as it stands. Kicks are tried until one that takes it off and one that doesn't lie within 6%. That assumes that a stronger kick never does less, which can fail where the atom runs into others or can take them with it. Where that seemed likely, a weaker kick was tried too.", "limits": "This is one site and one direction, and counts only the first flight. What leaves is taken to be neutral, and the electrons stay in their lowest state that was found. Their total spin is free to change, which a real flight may be too quick for, and would then cost more. There are no vibrations, which would spread the threshold, and no spin–orbit coupling, which would lower it for a heavy open-shell atom. It isn't the ion energy at which sputtering begins, since an ion passes on only part of its energy, and that has to be turned outwards.", "check_against_measurements": "Three thresholds in r²SCAN were checked against electron-beam damage. A threshold's largest part is the energy to free an atom, which was checked by 24 elements' cohesive energies, without zero-point or spin–orbit terms. In r²SCAN those are a mean of 0.36 eV (6%) off, and the differences between elements 0.51 eV (25%), of which 94% have the right sign. The three thresholds meet the marks that were set beforehand, and those differences miss theirs, of 20%. Neither check has a surface of this sort, so it's unchecked.", "slab": "Hf₂₈ClH₁₅O₆₃, over 119 Å². The slab was cut from a glass that the learned potential PET-MAD-S 1.6 quenched from the melt, and that r²SCAN+rVV10 relaxed to zero stress. Its lower part is held, and carries three split water molecules. That potential placed the water, and annealed the slab, and r²SCAN+rVV10 then chose among several forms. Of the surface before its modification: This is one patch of 1.2 nm² of one glass, whose sites differ from each other and from other patches'. The modified layer is the lowest, in r²SCAN+rVV10 in our DFT code, of those that learned potentials proposed after 4,233 trial structures. A plasma leaves a layer that is less ordered, and often thicker. Its lattice is r²SCAN+rVV10's, from our DFT code. Its free atoms were relaxed in r²SCAN in VASP, to a largest force of 0.02 eV/Å.", "threshold_in_r²SCAN": {"eV": 1.88, "between_eV": [1.811, 1.911], "found": "where the spare energy vanishes, by interpolation", "the_O_leaves_just_above_it_as": "H₂O", "ratio_to_the_frozen_removal_energy": 0.84}, "the_kicked_atoms": {"about": "In r²SCAN, before the kick. Bonds are judged by distance, up to 1.25 times the covalent radii's sum, but none is counted between a compound's cations, and only one for an H on a non-metal. Bader's charges scatter by about 0.1 e between like atoms.", "kicked_mass_Da": 18.0, "depth_of_the_O_under_the_highest_atom_Å": 0.73, "bonds_to_the_rest_Å": {"O–Hf": [2.19]}, "bonds_within_the_group_Å": {"O–H": [0.96, 1.06]}, "Bader_charges_e": {"the_kicked_O": -1.31, "the_whole_group": 0.02, "mean_of_the_atoms_that_hold_it": {"Hf": 2.63}}, "the_slab's_gap_on_these_k_points_eV": 4.23}, "frozen_removal_energy": {"about": "The energy to take the kicked atoms far away with every atom frozen, theirs and the slab's, as single points on the r²SCAN structure. The slab and the free atoms are each neutral, and each the lowest that a few starting spins led to. The other methods start from r²SCAN's electronic states, and only rVV10 has long-range dispersion. Nothing relaxes, so it's more than a desorption energy.", "eV": {"r²SCAN": 2.23, "r²SCAN+rVV10": 2.36, "PBEsol": 2.2, "RPBE": 1.49, "HSE06": 2.08}, "the_methods": "agree that it costs energy", "spread_eV": 0.88, "spread_%_of_r²SCAN's": 39.3, "moments_in_r²SCAN_μB": {"free H₂O": 0, "the slab that is left": 0.0}}, "trials_in_r²SCAN": [{"kick_eV": 1.811, "outcome": "H₂O comes clear, but would fall back", "after_fs": 163, "steps_calculated": 109, "highest_rise_of_the_group's_centre_Å": 3.19, "binding_that_remains_eV": 0.06, "spare_eV": -0.07, "drift_of_the_total_energy_%_of_the_kick": 6.4}, {"kick_eV": 1.911, "outcome": "H₂O leaves", "after_fs": 133, "steps_calculated": 89, "highest_rise_of_the_group's_centre_Å": 3.09, "binding_that_remains_eV": 0.07, "spare_eV": 0.03, "drift_of_the_total_energy_%_of_the_kick": 5.4}, {"kick_eV": 2.051, "outcome": "H₂O leaves", "after_fs": 106, "steps_calculated": 71, "highest_rise_of_the_group's_centre_Å": 2.94, "binding_that_remains_eV": 0.07, "spare_eV": 0.18, "drift_of_the_total_energy_%_of_the_kick": 5.3}, {"kick_eV": 3.418, "outcome": "H₂O leaves", "after_fs": 58, "steps_calculated": 39, "highest_rise_of_the_group's_centre_Å": 2.81, "kinetic_energy_along_the_normal_eV": 1.7, "binding_that_remains_eV": 0.07, "spare_eV": 1.53, "drift_of_the_total_energy_%_of_the_kick": 2.7}], "the_slowest_flight_that_left": {"about": "In r²SCAN, after the kick of 1.911 eV. The rise, the kinetic energy and the pull are along the normal, for the centre of mass of the kicked atoms with any ligands that hung on them, less any that have broken away. Their moment is that within the PAW spheres, which hold only part of it.", "columns": ["fs", "rise_Å", "kinetic_energy_eV", "the_cell's_potential_energy_eV", "pull_back_eV_per_Å", "moment_μB"], "rows": [[11.8, 0.5, 1.41, 0.48, 1.31, 0.0], [26.8, 1.01, 0.84, 1.01, 0.85, 0.0], [46.3, 1.53, 0.52, 1.33, 0.44, 0.0], [68.8, 2.01, 0.36, 1.48, 0.24, 0.0], [95.8, 2.5, 0.27, 1.5, 0.16, 0.0], [127.3, 3.0, 0.21, 1.57, 0.08, 0.0]], "hardest_pull_eV_per_Å": 1.34, "at_a_rise_of_Å": 0.56, "as_H₂O_comes_clear": {"angle_from_the_normal_deg": 23, "kinetic_energy_of_its_sideways_motion_eV": 0.04, "kinetic_energy_of_its_rotation_and_vibration_eV": 0.02, "kinetic_energy_of_the_slab_eV": 0.18, "largest_move_of_an_atom_of_the_slab_Å": 0.32}}, "tests_of_the_method": {"The frozen removal energy in r²SCAN on a shifted 2×2 mesh": {"eV": 2.23, "difference_eV": 0.0, "difference_%": 0.0}}, "structure": {"about": "In Å, with atoms counted from 0.", "cell": [[11.045, 0.0, 0.0], [-0.301, 10.819, 0.0], [0.0, 0.0, 26.6]], "symbols": ["O", "O", "O", "Hf", "Hf", "O", "O", "O", "Hf", "O", "Hf", "Hf", "O", "O", "O", "O", "O", "Hf", "O", "Hf", "Hf", "O", "O", "O", "O", "O", "O", "Hf", "O", "O", "Hf", "O", "Hf", "Hf", "O", "Hf", "O", "O", "O", "Hf", "O", "H", "H", "O", "H", "H", "O", "H", "H", "O", "Hf", "O", "O", "O", "O", "O", "Hf", "Hf", "O", "O", "Hf", "O", "O", "Hf", "O", "O", "O", "O", "Hf", "O", "Hf", "O", "Hf", "O", "O", "O", "O", "Hf", "O", "Hf", "O", "Hf", "Hf", "O", "O", "O", "O", "Hf", "O", "O", "O", "O", "Hf", "O", "O", "O", "O", "H", "H", "H", "Cl", "H", "H", "H", "H", "H", "H"], "positions": [[4.261, 1.958, 4.916], [9.528, 8.735, 4.066], [10.165, 4.413, 4.75], [1.026, 4.792, 4.981], [-0.088, 9.996, 4.558], [4.146, 7.474, 2.655], [6.901, 8.256, 4.61], [1.971, 3.436, 3.627], [3.057, 7.979, 4.209], [5.046, 4.194, 6.951], [2.333, 1.742, 4.914], [5.618, 2.347, 6.356], [9.872, 0.572, 5.287], [7.57, 2.533, 5.751], [1.544, 9.102, 3.87], [0.983, 5.385, 6.872], [2.018, 6.307, 4.3], [8.725, 8.243, 5.782], [9.403, 6.454, 6.39], [8.717, 4.309, 6.109], [5.617, 9.168, 6.042], [10.53, 9.066, 6.431], [4.279, 2.08, 8.061], [5.564, 0.263, 6.567], [1.72, 0.124, 5.932], [3.958, 7.954, 6.117], [6.887, 7.56, 6.973], [8.797, 1.012, 6.78], [7.66, 9.826, 6.836], [9.74, 2.813, 7.216], [-0.152, 6.857, 7.828], [7.726, 4.499, 7.956], [0.732, 10.249, 7.7], [0.517, 3.438, 7.92], [1.548, 3.061, 6.13], [6.206, 5.764, 7.69], [1.466, 8.172, 7.661], [6.846, 1.814, 8.203], [5.192, 9.052, 8.168], [3.387, 7.977, 8.179], [6.962, 5.309, 5.578], [6.879, 6.044, 4.958], [6.892, 8.544, 3.691], [1.034, 0.885, 3.479], [0.503, 1.544, 3.021], [2.618, 3.776, 3.006], [4.565, 9.685, 4.312], [4.377, 10.627, 4.22], [3.936, 6.808, 2.0], [4.213, 6.125, 8.382], [4.048, 3.937, 8.804], [9.405, 8.115, 8.812], [9.952, 0.19, 8.234], [10.324, 5.037, 8.593], [5.765, 4.422, 9.866], [2.75, 10.121, 8.546], [5.26, 0.323, 8.671], [7.397, 8.715, 8.774], [0.968, 1.486, 8.329], [3.957, 2.942, 10.757], [7.438, 3.134, 9.602], [-0.012, 3.134, 10.211], [0.409, 6.833, 9.927], [4.98, 4.645, 11.9], [6.881, 6.828, 9.348], [0.385, 9.9, 9.7], [4.34, 0.166, 10.458], [6.719, 10.439, 9.606], [10.744, 1.055, 9.961], [8.371, 4.697, 10.656], [10.328, 5.114, 10.579], [8.824, 1.795, 10.193], [2.194, 10.054, 10.682], [2.112, 3.972, 9.16], [6.391, 1.894, 10.906], [7.88, 8.584, 10.941], [3.025, 8.061, 10.279], [10.104, 8.596, 10.763], [6.895, 5.228, 12.755], [7.522, 6.553, 11.208], [5.456, 2.957, 13.144], [7.832, 0.378, 11.306], [4.602, 1.397, 12.009], [1.579, 1.197, 10.987], [9.503, 10.513, 11.28], [5.858, 10.815, 12.594], [0.845, 4.955, 11.85], [1.908, 3.282, 11.153], [9.534, 6.774, 11.619], [3.237, 5.277, 11.265], [3.01, 10.614, 12.65], [0.903, 8.651, 11.807], [1.872, 6.83, 11.457], [2.581, 7.052, 13.356], [2.829, 2.559, 12.952], [5.455, 6.72, 11.66], [4.129, 5.218, 13.839], [4.759, 5.294, 14.565], [2.313, 10.864, 13.273], [2.357, 7.822, 13.888], [8.447, 1.939, 13.3], [5.538, 9.939, 12.844], [4.844, 7.208, 11.08], [3.495, 6.067, 13.776], [7.525, 4.521, 12.972], [6.406, 2.76, 13.317], [3.043, 3.128, 13.705]], "held_atoms": [0, 1, 2, 3, 4, 5, 6, 7, 8, 9, 10, 11, 12, 13, 14, 15, 16, 17, 18, 19, 20, 21, 22, 23, 24, 25, 26, 27, 28, 29, 30, 31, 32, 33, 34, 35, 36, 37, 38, 39, 40, 41, 42, 43, 44, 45, 46, 47, 48], "kicked_atoms": [96, 97, 103], "direction_of_the_kick": [0, 0, 1], "moves_of_over_0.2_Å_by_the_end_of_the_trial_at_1.911_eV": {"Hf 63": [0.11, -0.06, -0.16], "O 89": [0.04, -0.01, 0.2], "O 96": [-0.51, 0.11, 3.17], "H 97": [-0.24, -0.28, 2.51], "H 99": [-0.31, 0.02, 0.06], "H 103": [0.08, -0.17, 2.45], "H 105": [-0.18, 0.15, 0.2]}}, "run_times": ["r²SCAN relaxation in VASP (107 atoms): 502 s on 32 vCPUs (AMD EPYC).", "single point in VASP (r²SCAN), 8 runs (104 to 107 atoms): 115 to 357 s each on 32 vCPUs (AMD EPYC, Intel Xeon).", "single points of a free atom or molecule in VASP, in several spin states (r²SCAN), 5 runs (3 atoms): 26 to 41 s each on 16 vCPUs (AMD EPYC, Intel Xeon).", "a leg of a r²SCAN trajectory in VASP, 4 runs (107 atoms): 2,629 to 3,826 s each on 32 vCPUs (AMD EPYC, Intel Xeon).", "single points in VASP (r²SCAN, r²SCAN+rVV10, PBEsol, RPBE), 2 runs (104 to 107 atoms): 181 to 237 s each on 32 vCPUs (AMD EPYC).", "single points of a free atom or molecule in VASP, in several spin states (r²SCAN, r²SCAN+rVV10, PBEsol, RPBE) (3 atoms): 47 s on 16 vCPUs (AMD EPYC).", "r²SCAN single point in VASP, with Bader's charges by critic2 (107 atoms): 129 s on 32 vCPUs (AMD EPYC).", "single points in VASP (r²SCAN, HSE06), 2 runs (104 to 107 atoms): 824 to 999 s each on 32 vCPUs (AMD EPYC).", "single points of a free atom or molecule in VASP, in several spin states (r²SCAN, HSE06) (3 atoms): 47 s on 16 vCPUs (AMD EPYC)."]}